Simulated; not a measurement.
{"formula": "In3AsP2", "space_group": "Cc", "property": "point defect", "of": {"defect": "Si on P's site", "site": ["P", "4a", 0.3819, 0.2517, 0.6285]}, "method": {"name": "HSE06 supercell at one k-point, with the atoms held where r²SCAN+rVV10 left them after a search in PBEsol, and corrected for its size", "program": "VASP 6.6.1, with our DFT code for the band gap and the permittivities, and pydefect 0.10.1 for the correction", "known_error": "Only two deep acceptors' levels were checked, which were 0.06 and 0.13 eV deeper than measured."}, "notes": ["Only the nearest neighbours are listed, so longer bonds may be left out."], "caution": "Some of these results are doubtful; see the notes after them.", "values": {"host_band_gap_eV": 1.07, "stable_charges": [0, -1], "transition_levels": [{"charges": "0/-1", "above_valence_band_eV": null, "below_conduction_band_eV": null}]}, "structure": {"cell": {"a": 7.286, "b": 12.624, "c": 7.284, "beta": 109.45}, "sites": [["In", "4a", 0, 0.083, 0], ["In", "4a", 0.0097, 0.2459, 0.5008], ["In", "4a", 0.0118, 0.4124, 0.0086], ["As", "4a", 0.3821, 0.0842, 0.1275], ["P", "4a", 0.3819, 0.2517, 0.6285], ["P", "4a", 0.3825, 0.417, 0.1282]], "relaxed_in": "r²SCAN+rVV10", "starting_structure": "a calculated one from the Alexandria database"}, "ground_state": {"method": "r²SCAN+rVV10", "program": "our DFT code", "energy_above_hull_meV_per_atom": 2, "magnetic_order": "none"}, "notes_on_the_results": {"notes": ["Charges from +1 to −3 were calculated, in a supercell of 48 atoms whose images lie 11.1 Å apart. There, at one mean-value k-point, away from Γ, VASP relaxed 15 defect structures with PBEsol, and then, with r²SCAN+rVV10, the best at each charge that the defect held. A relaxation stops, often at its first step in the second functional, once it is predicted to gain under 4 meV more in the first or 8 meV in the second, and that gain is counted. One that runs out of steps may have up to 50 meV left. The size correction (after Kumagai and Oba) uses a static permittivity of 13.4. Of two sites it is on the one that is lowest at a charge of −1, by 0.00 eV in PBEsol. Its other charges were started only there, and on another site its levels may differ.", "VASP then ran HSE06 on two of the defect's structures and on the perfect cell, with the atoms held. Those are the states that were stable in r²SCAN or might become so, and the hybrid hasn't tested any other charge. The valence-band top is the perfect cell's highest level, moved by r²SCAN's step from its k-point to the true top, and the gap of 1.1 eV is HSE06's by our DFT code.", "A carrier is widely spread in the hybrid. In so small a cell its exchange with itself and the size correction then make its level too deep, so that isn't settled. In our tests such acceptors came out 0.15 to 0.35 eV deeper than measured.", "As the Fermi level rises through the gap, the defect's charge goes from 0 to −1. (0/−1) isn't settled, and came out 0.28 eV above the valence-band top and 0.79 eV below the conduction-band bottom. No positive state was found to be stable in the gap.", "Counting from the valence-band top, the study from r²SCAN+rVV10's energies, in the same gap, has (0/−1) shallow, about 0.027 eV from the valence-band top by a hydrogen-like model.", "At a charge of −1, it has 4 In at 2.53 Å, where P had 4 In at 2.55 Å. At a charge of 0, with one unpaired electron, it has 4 In at 2.52 to 2.56 Å, where P had 4 In at 2.55 Å.", "At a charge of 0 a carrier has a wide orbital, which in so small a cell gains up to 0.10 eV too much by exchange with itself, so it may be bound that much less.", "The remaining notes are on the crystal's structure and ground state.", "At its size, the gap in r²SCAN+rVV10 is typically 20 to 40% too narrow, by our tests, and can be under half the real one."]}, "run_times": {"this_property": ["Our DFT code, r²SCAN single point, 2 runs (12 atoms): 7 s (36 k-points) and 27 s (5×5×5 k-mesh) on 4 vCPUs.", "Our DFT code, r²SCAN single point with band energies, 2 runs (12 atoms): 12 s (4×4×4 k-mesh, bands at 4 k-points) and 39 s (80 k-points, bands at 129 k-points) on 4 vCPUs.", "Our DFT code, r²SCAN single point with band energies (12 atoms, 80 k-points, bands at 5 k-points): 8 s on 16 vCPUs (Intel Xeon).", "Our DFT code, HSE06 single point (12 atoms, 60 k-points): 3.5 min on 16 vCPUs (Intel Xeon).", "Our DFT code, r²SCAN DFPT Γ-point phonons, permittivity and Born charges with their ground state (12 atoms, 5×5×5 k-mesh, further k-points of its own for the field's response): 2.0 min on 16 vCPUs (AMD EPYC).", "pydefect, finite-size charge corrections, 15 runs: 2 s each on 4 vCPUs, summing to 30 s.", "Its runs, timed or not, include those on the perfect crystal, and the semilocal search for the defect's structures."]}}